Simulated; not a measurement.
{"formula": "Fe2Rh4ZnGa", "space_group": "P4/mmm", "property": "optical response and colour of a metal", "method": {"name": "r²SCAN", "program": "dft", "known_error": "In our tests on 21 metals, its reflectance near 633 nm missed the measured one by 4 percentage points in the median, but by 19 to 28 in copper, TiN and AuAl₂, and in an earlier test by 38 in VN."}, "notes": ["The spectrum is that of independent particles, without local fields or spin–orbit coupling. The free electrons' damping isn't calculated, but taken as 0.1 eV. The transitions between bands are smeared by 0.1 eV, and their lifetimes, which would smooth peaks and dips, are left out.", "A reflectance is a flat surface's at normal incidence, and the colour is that of its mirror reflection in daylight. They and ε are means over polarisations. The film is free-standing and has that mean ε, and the sunlight is AM1.5G. The sphere is far smaller than the wavelength, and a value for a range is a mean over photon energy.", "These are the figures of the magnetic order that is given, and can change much with that order. The plasma energy and colour can be far off if the moments are false.", "The lowest plasmon is taken as the first energy at which ε₁ rises through zero with an ε₂ under 2, or under 5 if that zero is sharp. The strongest peak of energy loss can lie far higher. Over 8 eV ε₁ often grazes zero, so the plasmon can be many eV wide, and another zero could have counted. Its energy hasn't been tested against measurement.", "The remaining notes are on the crystal's structure and ground state.", "r²SCAN can give a metal moments that are too large, or that the real one lacks, and can choose the wrong order."], "structure": {"cell": {"a": 4.222, "c": 5.973}, "sites": [["Fe", "1a", 0, 0, 0], ["Fe", "1d", 0.5, 0.5, 0.5], ["Rh", "4i", 0, 0.5, 0.2485], ["Zn", "1b", 0, 0, 0.5], ["Ga", "1c", 0.5, 0.5, 0]], "relaxed_in": "r²SCAN", "starting_structure": "a calculated one from the Open Quantum Materials Database"}, "values": {"unscreened_plasma_energy_of_free_electrons_eV": 4.25, "polarisation_of_plasmon_and_onset": "none, as they are those of the mean ε", "lowest_plasmon_eV": 17.73, "interband_onset_eV": null, "reflectance_percent": {"450 nm": 62, "550 nm": 59, "633 nm": 57, "650 nm": 57}, "permittivity_at_633_nm": {"ε1": 9.8, "ε2": 32}, "interband_ε2": {"0.5 eV": 6.6, "0.75 eV": 11, "1 eV": 16, "1.25 eV": 24, "1.5 eV": 34, "2 eV": 32, "3 eV": 20, "5 eV": 6.5}, "colour_CIELAB": {"L*": 81, "a*": 0, "b*": -2, "C*": 2}, "sunlight_absorbed_by_an_opaque_piece_percent": 43, "daylight_through_a_10_nm_film_percent": 13, "width_of_hyperbolic_range_eV": 0.0, "absorption_of_a_small_sphere_in_water_um2_per_um3": {"400 to 700 nm": 9.5, "700 to 1350 nm": 3.0}, "mean_interband_ε2_from_800_to_2500_nm": 18}, "ground_state": {"method": "r²SCAN", "program": "dft", "energy_above_hull_meV_per_atom": 0, "magnetic_order": "ferromagnetic"}, "notes_on_the_results": {"notes": ["The free electrons' plasma energy is 4.25 eV (4.2 across c and 4.3 along c). The mean ε₁ first rises through zero at 0.70 eV, but with an ε₂ of 15 that is too damped to count as a plasmon. The lowest zero that is sharp, or has little loss, is the plasmon at 17.73 eV.", "Up to 8 eV, the mean ε₂ of the transitions between bands has a local peak of 34 at 1.6 eV. It is already over 1 at 0.3 eV, the lowest energy that is looked at, so no onset is given. A clear window, in which it stays under 1 just above the plasmon, is looked for only where the plasmon lies under 5 eV.", "Between 0.5 and 5 eV, a small sphere of it in water absorbs with its most prominent peak at 0.68 eV, where its cross-section for each volume is 4.9 μm² per μm³ and ε is −2.6 + 15i for the polarisation that absorbs most. By 5 eV that cross-section has risen further, to 77. The sphere's plasmon needs ε₁ near −3.5 and a small ε₂.", "From 7.11 eV to 7.16 eV, ε₁ is negative for one polarisation and positive for another. But to count as hyperbolic it has to be larger in size than ε₂ in both, and no such range is 0.05 eV wide. Within that stretch it comes nearest at 7.14 eV, where ε is 0.06 + 3.7i across c and −0.05 + 3.6i along c."]}, "run_times": {"this_property": ["r²SCAN single point with independent-particle optics (8 atoms, 810 k-points, 405-point k-mesh for the optics, 134 bands, k·p interpolation between the k-points, spin-polarised): 2.5 min on 4 vCPUs (AMD EPYC)."]}}